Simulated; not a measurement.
{"material": "amorphous Zr₂Al₂O₇", "defect": "Al vacancy", "method": "These results are calculated by density functional theory, in the hybrid HSE06 unless a key names another functional. The film is modelled by 6 periodic cells, with no surface, which were chosen from 8 for a low energy and a wide gap. First the learned potential PET-MAD-S 1.6 quenched them from the melt at about 60 K/ps, with springs to keep hot anions from pairing. r²SCAN then aged each by keeping whichever of over 100 local disturbances lowered it, and r²SCAN+rVV10 relaxed it to zero stress. Plain r²SCAN then relaxed its atoms once more. Each site is a random Al atom of a cell. The film only relaxes about the defect, and isn't melted or annealed with it. The search can move the defect by a bond or more, and to another place at each charge. Our plane-wave PAW DFT code relaxed each charge at fixed volume and spin, first in r²SCAN (500 eV) from distorted starts and from the neighbouring charges' structures, and then in HSE06 (450 eV) from the best of those, at Γ. Spin–orbit coupling and zero-point motion are left out. Charged cells have Kumagai and Oba's correction, and vertical levels that of Gake et al., both in our own code, with the film's dielectric constants from perturbation theory in r²SCAN, at Γ in one to three of its cells.", "known_error": "In our tests, mostly on vacancies, H and main-group guests in oxides and nitrides, a site's thermodynamic level in HSE06 moved by 0.05 eV in VASP at the same structures (root mean square), by 0.2 in a cell four times as large, and by 0.2 with 60% more starts, which moved a mean of six sites by 0.1. Most hardly moved, and a few by 1 eV or more. Those starts moved HSE06's vertical levels by 0.4 eV, and formation energies in both HSE06 and r²SCAN by 0.2, apart from two sites in Si₃N₄. Where we compared them, HSE06's gaps of such cells lay from about 1.5 eV under measured ones (SiO₂ and AlN) to about 1 over (Nb₂O₅), so whether a level near an edge is in a real film's gap isn't settled.", "check_against_measurements": "In HSE06, eleven vertical levels in amorphous oxides were 0.9 eV from measured absorption, photoemission and detrapping energies (root mean square), which misses our bar of 0.6, though an absorption also has the attraction that these leave out. The error in a change was 1.2 eV, against 2.1 for predicting none. HSE06's thermodynamic levels in two silicate glasses failed against redox potentials in melts: under 80% of pairs were in order, and changes were worse than predicting none. A melt compensates each charge and these cells don't, and the errors follow the defect's charge, by about 1 eV for each unit.", "definitions": "A level is the Fermi level at which two relaxed charges are equal in energy, whatever barrier lies between them. A vertical level keeps the atoms of its first charge, and has no attraction between electron and hole. Each method's edges are its own highest filled and lowest empty levels of the same cell with nothing added. They can be tail states, and they and the film's own traps can lie on the miscoordinated atoms that a fast quench leaves. U is the level at which a charge gains an electron less that at which it loses one. It is given only at sites where every carrier is on or beside the defect, so its mean needn't be the difference of the mean levels. A carrier counts as spread if under about half of it lies in a sphere of 15 atoms' volume. So small a cell can't hold a shallow, hydrogen-like state. A state with no unpaired electron is spin-restricted. Each method has its own state of each charge, which is the lowest that it found, except that one with a spread carrier has to be 0.7 eV lower to count, and one with a carrier trapped elsewhere 0.5 eV. Charges that weren't tried can be lower, as the film itself can trap further carriers. A bond is any contact within 0.45 Å of the covalent radii's sum that no third atom bridges at over 80°. Formation energies have the Fermi level at the method's own valence edge, and exchange atoms with fcc Al. They leave out what the glass itself gained, where undoing the defect shows a gain. An atom's spin or share is that in its Voronoi cell.", "charges_tried": ["−1", "−2", "−3"], "site": "5 of 6", "place_angstrom": [7.23, 6.58, 1.4], "bonds_of_the_Al_that_was_there_in_r2scan": "O at 1.75, O at 1.79, O at 1.79, O at 1.83 Å", "the_host_cells_atoms_by_number_of_bonds_in_r2scan": {"Al": {"4": 6, "5": 8, "6": 6}, "O": {"2": 1, "3": 45, "4": 22, "5": 2}, "Zr": {"5": 1, "6": 5, "7": 12, "8": 2}}, "structure_before_relaxing_made_from_the_r2scan_host": {"lattice_angstrom": [[10.869, -0.009, 0.049], [-0.009, 10.993, -0.006], [0.049, -0.006, 10.431]], "positions_angstrom": {"Al1": [4.54, 2.2, 2.85], "Al2": [8.77, 4.85, 7.53], "Al3": [7.01, 7.08, 8.87], "Al4": [2.07, 6.8, 0.19], "Al5": [7.71, 7.57, 6.02], "Al6": [2.4, 2.73, 5.15], "Al7": [10.61, 6.17, 1.85], "Al8": [3.78, 3.19, 8.09], "Al9": [0.81, 1.35, 6.95], "Al10": [2.2, 9.69, 9.17], "Al11": [6.32, 4.21, 2.94], "Al12": [1.89, 7.08, 7.37], "Al13": [0.9, 4.27, 7.18], "Al14": [6.48, 4.08, 9.86], "Al15": [10.73, 0.27, 9.33], "Al16": [2.63, 1.6, 0.32], "Al17": [9.0, 5.16, 4.29], "Al18": [6.86, 0.26, 3.56], "Al19": [4.09, 6.06, 8.89], "O20": [10.3, 10.08, 3.22], "O21": [1.22, 5.75, 6.29], "O22": [7.69, 0.36, 1.95], "O23": [5.91, 7.18, 5.48], "O24": [10.47, 1.78, 8.33], "O25": [1.42, 1.98, 3.73], "O26": [4.53, 3.98, 2.56], "O27": [4.63, 10.39, 7.67], "O28": [9.18, 8.86, 5.87], "O29": [0.25, 7.78, 7.9], "O30": [10.21, 2.39, 2.43], "O31": [8.55, 1.32, 4.14], "O32": [1.42, 8.1, 5.55], "O33": [4.32, 8.1, 2.23], "O34": [5.29, 10.44, 3.0], "O35": [7.63, 3.9, 8.44], "O36": [5.32, 7.36, 8.68], "O37": [1.88, 6.07, 2.02], "O38": [0.51, 9.73, 10.02], "O39": [10.82, 4.63, 1.04], "O40": [3.54, 6.63, 4.18], "O41": [6.42, 0.64, 5.35], "O42": [9.19, 2.91, 10.43], "O43": [3.74, 6.48, 6.97], "O44": [0.26, 7.19, 0.34], "O45": [8.87, 6.48, 2.0], "O46": [2.47, 8.55, 0.35], "O47": [7.41, 9.53, 4.18], "O48": [6.85, 8.86, 7.02], "O49": [2.08, 10.28, 2.38], "O50": [0.95, 1.31, 10.34], "O51": [6.52, 2.17, 9.91], "O52": [3.2, 10.86, 10.04], "O53": [3.78, 2.18, 9.52], "O54": [10.35, 4.6, 8.26], "O55": [3.42, 3.81, 6.41], "O56": [3.84, 1.22, 1.6], "O57": [3.95, 1.98, 4.45], "O58": [6.32, 2.14, 3.16], "O59": [8.75, 4.31, 5.85], "O60": [2.49, 1.23, 6.31], "O61": [0.74, 2.95, 6.05], "O62": [5.01, 1.94, 7.36], "O63": [8.09, 3.92, 3.42], "O64": [10.67, 5.2, 3.64], "O65": [2.02, 3.2, 0.94], "O66": [2.32, 4.39, 4.16], "O67": [6.96, 5.92, 10.2], "O68": [0.12, 7.64, 2.97], "O69": [9.61, 9.98, 8.11], "O70": [7.2, 0.06, 8.56], "O71": [9.12, 0.4, 10.19], "O72": [4.91, 4.48, 8.81], "O73": [3.83, 6.16, 0.27], "O74": [8.26, 1.65, 6.8], "O75": [1.89, 3.52, 8.45], "O76": [9.44, 9.06, 1.13], "O77": [2.25, 6.23, 8.94], "O78": [1.17, 10.76, 7.96], "O79": [8.04, 6.51, 7.5], "O80": [5.61, 10.26, 0.19], "O81": [6.89, 3.91, 1.23], "O82": [6.0, 4.2, 4.88], "O83": [10.73, 0.31, 5.83], "O84": [6.07, 6.02, 2.65], "O85": [2.76, 8.61, 7.89], "O86": [4.41, 9.47, 5.24], "O87": [7.09, 8.33, 1.95], "O88": [8.47, 6.82, 4.56], "O89": [7.97, 8.31, 9.63], "Zr90": [5.14, 0.71, 9.17], "Zr91": [10.55, 0.92, 3.88], "Zr92": [4.37, 0.57, 5.95], "Zr93": [3.9, 10.02, 1.46], "Zr94": [7.96, 10.5, 6.7], "Zr95": [8.28, 1.89, 8.83], "Zr96": [4.37, 5.26, 5.45], "Zr97": [0.68, 9.19, 1.63], "Zr98": [0.15, 9.37, 6.51], "Zr99": [9.99, 8.29, 9.5], "Zr100": [1.05, 3.66, 2.59], "Zr101": [7.61, 10.09, 0.36], "Zr102": [0.35, 3.29, 9.92], "Zr103": [8.88, 8.44, 3.13], "Zr104": [4.71, 8.46, 6.99], "Zr105": [7.42, 2.65, 5.23], "Zr106": [8.27, 2.4, 1.75], "Zr107": [3.98, 5.94, 2.19], "Zr108": [5.53, 8.5, 3.76], "Zr109": [1.43, 6.46, 4.34]}}, "gap_in_hse06_ev": 4.98, "gap_in_r2scan_ev": 3.8, "levels": [{"charges": "−1/−2", "above_valence_edge_in_hse06_ev": 1.68, "below_conduction_edge_in_hse06_ev": 3.3, "above_valence_edge_in_r2scan_ev": 0.61}, {"charges": "−2/−3", "above_valence_edge_in_hse06_ev": 1.08, "below_conduction_edge_in_hse06_ev": 3.9, "above_valence_edge_in_r2scan_ev": 0.42}, {"charges": "−1/−3", "above_valence_edge_in_hse06_ev": 1.38, "below_conduction_edge_in_hse06_ev": 3.6, "above_valence_edge_in_r2scan_ev": 0.52}], "vertical_levels": [{"from_charge": "−2", "to_charge": "−3", "above_valence_edge_in_hse06_ev": 3.13, "below_conduction_edge_in_hse06_ev": 1.85}], "u_by_charge_in_hse06_ev": {"−2": -0.6}, "states_in_hse06": [{"charge": "−1", "unpaired_electrons": 0, "carriers": "on or beside the defect", "lowest_of_the_charges_tried_at_fermi_levels": "below 1.38 eV", "formation_energy_in_r2scan_ev": 10.1, "correction_included_in_hse06_ev": 0.24, "Al_atoms_that_moved_over_1.2_angstrom_and_may_have_moved_the_defect": 1, "new_bonds_between_anions": ["O84–O87 at 1.44 Å"], "other_minima": [{"uncorrected_energy_over_this_in_hse06_ev": -0.43, "unpaired_electrons": 0, "carriers": "some trapped elsewhere in the film"}], "unpaired_electrons_tried_in_either_method": [0, 2], "starts": {"HSE06": 3, "r²SCAN": 29}, "largest_force_ev_per_angstrom": 0.041, "relaxed_positions_of_atoms_that_moved_over_0.15_angstrom": {"Al1": [4.65, 2.47, 2.94], "Al11": [7.48, 5.65, 1.24], "Al14": [6.47, 4.04, 9.67], "O22": [7.64, 0.48, 1.83], "O23": [5.97, 7.35, 5.38], "O26": [4.53, 4.29, 2.92], "O28": [9.11, 8.92, 5.75], "O33": [4.24, 8.24, 2.32], "O47": [7.41, 9.56, 3.88], "O55": [3.23, 3.78, 6.49], "O56": [3.89, 1.39, 1.72], "O57": [3.96, 2.13, 4.52], "O67": [7.14, 5.82, 9.97], "O76": [9.25, 9.0, 1.16], "O81": [6.93, 4.0, 1.08], "O82": [5.99, 4.11, 5.49], "O84": [6.26, 6.48, 2.26], "O86": [4.27, 9.53, 5.31], "O87": [6.8, 7.8, 2.4], "Zr96": [4.26, 4.97, 5.31], "Zr101": [7.64, 10.22, 0.23], "Zr106": [8.17, 2.51, 1.88], "Zr107": [4.06, 6.08, 2.19], "Zr108": [5.43, 8.67, 3.86]}}, {"charge": "−2", "unpaired_electrons": 1, "carriers": "on or beside the defect", "formation_energy_in_r2scan_ev": 10.71, "correction_included_in_hse06_ev": 0.67, "Al_atoms_that_moved_over_1.2_angstrom_and_may_have_moved_the_defect": 1, "atoms_with_most_spin": [{"atom": "O87", "spin": 0.59, "from_where_the_vacancy_was_made_angstrom": 2.3, "bonds": "Zr at 2.10, Zr at 2.25, Zr at 2.28 Å"}, {"atom": "O47", "spin": 0.39, "from_where_the_vacancy_was_made_angstrom": 4.0, "bonds": "Al at 1.92, Zr at 2.11, Zr at 2.23 Å"}], "other_minima": [{"uncorrected_energy_over_this_in_hse06_ev": -0.3, "unpaired_electrons": 1, "carriers": "some trapped elsewhere in the film"}], "unpaired_electrons_tried_in_either_method": [1], "starts": {"HSE06": 4, "r²SCAN": 17}, "largest_force_ev_per_angstrom": 0.023, "relaxed_positions_of_atoms_that_moved_over_0.15_angstrom": {"Al1": [4.62, 2.43, 2.94], "Al11": [7.26, 5.79, 1.44], "O22": [7.69, 0.54, 1.91], "O23": [5.99, 7.32, 5.39], "O26": [4.41, 4.19, 2.88], "O33": [4.15, 8.28, 2.3], "O47": [7.44, 9.59, 4.03], "O49": [2.02, 10.41, 2.24], "O55": [3.22, 3.77, 6.49], "O56": [3.88, 1.38, 1.7], "O62": [4.87, 1.9, 7.39], "O66": [2.19, 4.36, 4.27], "O81": [6.93, 4.06, 1.14], "O82": [5.96, 4.12, 5.5], "O84": [6.04, 6.47, 2.52], "O87": [7.15, 8.75, 2.15], "Zr93": [3.92, 10.17, 1.53], "Zr96": [4.24, 5.0, 5.33], "Zr106": [8.16, 2.58, 1.93]}}, {"charge": "−3", "unpaired_electrons": 0, "lowest_of_the_charges_tried_at_fermi_levels": "above 1.38 eV", "formation_energy_in_r2scan_ev": 11.14, "correction_included_in_hse06_ev": 1.24, "Al_atoms_that_moved_over_1.2_angstrom_and_may_have_moved_the_defect": 1, "unpaired_electrons_tried_in_either_method": [0], "starts": {"HSE06": 2, "r²SCAN": 11}, "largest_force_ev_per_angstrom": 0.012, "relaxed_positions_of_atoms_that_moved_over_0.15_angstrom": {"Al1": [4.61, 2.45, 2.94], "Al11": [7.26, 5.82, 1.41], "O22": [7.74, 0.54, 1.95], "O23": [6.0, 7.36, 5.38], "O26": [4.39, 4.21, 2.88], "O33": [4.2, 8.3, 2.34], "O47": [7.47, 9.72, 4.34], "O55": [3.16, 3.78, 6.52], "O56": [3.86, 1.38, 1.73], "O57": [3.93, 2.12, 4.52], "O60": [2.39, 1.11, 6.19], "O62": [4.8, 1.92, 7.4], "O66": [2.16, 4.35, 4.27], "O70": [7.1, 0.21, 8.31], "O71": [9.07, 0.23, 10.08], "O81": [6.93, 4.08, 1.11], "O82": [5.93, 4.14, 5.51], "O84": [6.05, 6.46, 2.52], "O87": [7.22, 8.73, 2.13], "Zr93": [3.94, 10.17, 1.54], "Zr94": [7.91, 10.63, 6.47], "Zr96": [4.19, 4.97, 5.32], "Zr101": [7.62, 10.06, 0.56], "Zr105": [7.39, 2.83, 5.2], "Zr106": [8.14, 2.6, 1.88], "Zr107": [4.11, 6.05, 2.21], "Zr108": [5.68, 8.54, 3.66]}}]}